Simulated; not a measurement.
{"formula": "Co2AlB2", "space_group": "Cmmm", "property": "magnetic ground state among collinear orders", "method": {"name": "r²SCAN", "program": "dft", "known_error": "On metals of V to Ni other than oxides and halides in our tests, it told rightly whether a magnet has a net moment or is an antiferromagnet in 82 of 96, made strong magnets' net moments 14% too large on average, and gave moments to 13 of 22 that have no magnetic order. Its competing phases and elements may have used one too. Put on one zero, their energies agreed within 0.13 meV per atom in nine of ten, but about one magnetic run in fifty ended in another state."}, "notes": ["The moments are spins alone, and a site's is that within a sphere whose radius is about 0.4 of its atom's shortest bond.", "r²SCAN puts the magnetic metals Cr, Fe and Co too low in energy beside many of their compounds, so one that has been made can seem unstable, most of all where that element is among its competing phases.", "r²SCAN can give a metal moments that are too large, or that the real one lacks, and can choose the wrong order."], "caution": "Some of these results are doubtful; see the notes after them.", "values": {"magnetic_order": "antiferromagnetic", "kind_of_order_is_decided_in_this_method": true, "net_moment_μB_per_formula_unit": 0.0, "site_moments_μB": {"Co": [0.54, -0.54]}, "list_of_orders": [{"order": "the ground state's order (spins opposed in none of the Co–Co pairs at 2.68 Å, half at 2.75 Å and all at 3.28 Å)", "energy_meV_per_magnetic_atom": -6.2}, {"order": "spins opposed in none of the Co–Co pairs at 2.68 Å, none at 2.75 Å and all at 3.28 Å", "energy_meV_per_magnetic_atom": -2.7}, {"order": "parallel spins", "energy_meV_per_magnetic_atom": 0}, {"order": "spins opposed in none of the Co–Co pairs at 2.68 Å, all at 2.75 Å and all at 3.28 Å", "energy_meV_per_magnetic_atom": 0.3}]}, "structure": {"cell": {"a": 2.952, "b": 11.223, "c": 2.669}, "sites": [["Co", "4i", 0, 0.1459, 0], ["Al", "2c", 0.5, 0, 0.5], ["B", "4j", 0, 0.2932, 0.5]], "relaxed_in": "r²SCAN", "starting_structure": "a calculated one from the Open Quantum Materials Database"}, "ground_state": {"method": "r²SCAN", "program": "dft", "energy_above_hull_meV_per_atom": 69}, "notes_on_the_results": {"notes": ["By their coarse meshes of k-points, the list's energies can be several meV off.", "Spins are parallel out to 2.67 Å, and opposed in half of the Co–Co pairs at 2.76 Å and in all at 2.95 Å.", "This is the lowest state found from 14 collinear starts. The list's distances and energies, per Co, are from rougher runs with fewer k-points, on the structure relaxed from parallel spins. With the two compared states relaxed and with the full k-points, this state lies 6.7 meV per Co below parallel spins. The list leaves out further states, from +6.6 up."]}}